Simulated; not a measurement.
{"formula": "LaSb", "space_group": "P4/mmm", "property": "relaxed structure and formation energy", "method": {"name": "r²SCAN+rVV10", "program": "dft", "known_error": "On compounds with a large volume per atom in our tests, it missed measured formation enthalpies by 0.06 eV per atom and volumes by 1.7% on average. Its competing phases and elements may have used one too. Put on one zero, their energies agreed within 0.13 meV per atom in nine of ten, but about one magnetic run in fifty ended in another state."}, "notes": ["A learned potential took the relaxation's first steps, and DFT finished it. No distortion of lower symmetry was looked for, except any that an order of spins or orbitals brings, so the crystal may be unstable against one.", "The values with spin–orbit coupling rest on a further run, with no atom moved. All the others leave it out.", "The hull is built from a list of measured and predicted phases of these elements, in the same method. Most of those were relaxed by a learned potential and then loosely by DFT, which in a few left the potential's cell as it was.", "The states at the Fermi level are averaged over about 0.1 eV.", "The formation energy is relative to double hcp La and rhombohedral Sb."], "values": {"formation_energy_eV_per_atom": -1.234, "energy_above_hull_meV_per_atom": 285, "cohesive_energy_eV_per_atom": 4.75, "band_gap_eV": 0.0, "states_at_fermi_level_per_eV_per_atom": 0.34, "unenhanced_sommerfeld_coefficient_mJ_per_K2_per_mol_of_atoms": 0.79, "density_g_per_cm3": 7.22, "volume_Å3_per_atom": 29.98, "magnetic_order": "none", "formation_energy_with_spin_orbit_eV_per_atom": -1.236, "band_gap_with_spin_orbit_eV": 0.0, "states_at_fermi_level_with_spin_orbit_per_eV_per_atom": 0.34, "dimensions_of_bonding": 3, "is_polar": false, "nearest_neighbours_Å": {"La–Sb": 3.42}, "neighbours": {"La": "8 Sb at 3.42 Å and 2 La at 3.44 Å", "Sb": "8 La at 3.42 Å and 2 Sb at 3.44 Å"}, "lowest_mixture_of_other_formulas": [{"formula": "La4Sb3", "space_group": "I-43d", "share_of_atoms": 0.7, "formation_energy_eV_per_atom": -1.338, "structure_is_from": "the Materials Project"}, {"formula": "LaSb2", "space_group": "Cmce", "share_of_atoms": 0.3, "formation_energy_eV_per_atom": -1.043, "structure_is_from": "the Materials Project"}], "energy_above_that_mixture_meV_per_atom": 15}, "measured": ["Measured on LaSb (NaCl type, Fm-3m): Sommerfeld coefficient 0.4 mJ/(K²·mol of atoms).", "Measured on LaSb (NaCl type, Fm-3m): band gap 0 eV (a metal, no gap).", "Measured on LaSb (Fm-3m): cohesive energy 913 kJ/mol (heats of formation).", "Measured on LaSb (Fm-3m): formation enthalpy -261.1 kJ/mol (300 K, direct-reaction isoperibol calorimetry).", "Measured on LaSb (Fm-3m): formation enthalpy -261.1 kJ/mol, or -1.353 eV/atom (300 K, direct-reaction isoperibol calorimetry).", "Measured on LaSb (Fm-3m): volume 34.35 Å³/atom (diffraction).", "Measured on LaSb (Fm-3m): volume 33.93 Å³/atom (diffraction)."], "structure": {"cell": {"a": 4.174, "c": 3.442}, "sites": [["La", "1a", 0, 0, 0], ["Sb", "1d", 0.5, 0.5, 0.5]], "relaxed_in": "r²SCAN+rVV10", "before_relaxation": {"source": "a calculated one from the Materials Project", "space_group": "P4/mmm", "cell": {"a": 4.17, "c": 3.504}, "sites": [["La", "1a", 0, 0, 0], ["Sb", "1d", 0.5, 0.5, 0.5]]}}, "notes_on_the_results": {"notes": ["The crystal lies 285 meV per atom above another structure of this formula, a measured one (COD 1537613) in space group Fm-3m. That structure has a formation energy of −1.520 eV per atom and 34.8 Å³ per atom, and is listed with 2 atoms in its primitive cell. On its own mesh of k-points, that structure's gap is zero in r²SCAN+rVV10.", "No lower state came from starting with parallel or opposed spins."]}, "run_times": {"relaxation_and_ground_state": ["r²SCAN+rVV10 single point, 9 runs: from 6 s (2 atoms, 128 k-points, spin-polarised) to 13 s (2 atoms, 864 k-points, spin-polarised, light settings) on 4 vCPUs (AMD EPYC), summing to 89 s.", "r²SCAN+rVV10 relaxation, 2 runs (2 atoms): 12 s (1,458 k-points, 4 steps) and 18 s (1,400 k-points, 7 steps) on 4 vCPUs (AMD EPYC).", "r²SCAN+rVV10 relaxation (2 atoms, 3,328 k-points, 5 steps): 14 s on 16 vCPUs (AMD EPYC).", "r²SCAN+rVV10 single point with band energies (2 atoms, 700 k-points, bands at 312 k-points): 8 s on 4 vCPUs (AMD EPYC).", "r²SCAN+rVV10 single point with density of states (2 atoms, 2,662 k-points): 11 s on 4 vCPUs (AMD EPYC).", "r²SCAN+rVV10+SOC single point with density of states (2 atoms, 2,662 k-points): 13 s on 16 vCPUs (AMD EPYC).", "Together these used 16 vCPU-minutes."]}}